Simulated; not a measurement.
{"formula": "BaCo2In9", "space_group": "P6/mmm", "property": "orbital make-up of the electronic states", "method": {"name": "r²SCAN, with Löwdin's projections of the states", "program": "our DFT code", "known_error": "In our tests on 61 crystals, our DFT code and VASP agreed within 0.05 eV on a centre and 1 point on a share nine times in ten, but another choice of orbitals often changes a share by 10 to 60% of itself, and typically moves a centre by 0.1 eV, or by 0.3 for an early metal's d and 0.7 for a metal's p."}, "notes": ["Our DFT code projects the states on free atoms' orbitals, made orthogonal by Löwdin's method, and our own script averages over energy, so counts and shares are approximate.", "A shell's centre is the mean energy of the middle 80% of its filled states, over all its element's atoms, and its marks are the means around their 10% and 90% points. Its count includes its share of the bonds, so a formally empty shell has one too.", "Energies are from the Fermi level, and states are counted down to −12 eV, or −17 for Ba 5p, In 5s and In 5p. A shell may have gaps between its marks, so its centre is a mean and needn't be a level. Weight in a distant band can pull a mark far out, and the centre too.", "Densities of states are of both spins, and are converged to about 5%, except beside narrow peaks and in dips. Those at the Fermi level are averaged over about 0.1 eV, so beside a steep edge they take in its tail.", "The rest of the states lies in shells that aren't named, such as most elements' outer s, or in no orbital, as between the atoms. Most metals' empty p shells aren't projected on, so their neighbours' counts and shares take in part of that weight.", "The empty d shell of Ba is projected on for the shares, and not for the counts.", "The d shell of Ba is wide enough to take in part of the neighbours' states, so its weight at the Fermi level can be too high.", "These states are calculated without spin–orbit coupling, which would split Ba 5p and In 5p.", "The remaining notes are on the crystal's structure and ground state.", "r²SCAN puts the magnetic metals Cr, Fe and Co too low in energy beside many of their compounds, so one that has been made can seem unstable, most of all where that element is among its competing phases."], "structure": {"cell": {"a": 8.693, "c": 4.307}, "sites": [["Ba", "1a", 0, 0, 0], ["Co", "2c", "1/3", "2/3", 0], ["In", "3f", 0.5, 0, 0], ["In", "6m", 0.2105, 0.421, 0.5]], "relaxed_in": "r²SCAN", "starting_structure": "a calculated one, made by putting other elements into a structure from the Materials Project or the Crystallography Open Database and relaxing it with the learned potential PET-OMat"}, "values": {"filled_shells": {"Ba 5p": {"electrons_per_atom": 6.0, "centre_eV": -14.65, "lower_mark_eV": -14.9, "upper_mark_eV": -14.5}, "Co 3d": {"electrons_per_atom": 8.1, "centre_eV": -1.49, "lower_mark_eV": -2.7, "upper_mark_eV": -0.7}, "In 5s": {"electrons_per_atom": 1.1, "centre_eV": -5.6, "lower_mark_eV": -9.1, "upper_mark_eV": -2.2}, "In 5p": {"electrons_per_atom": 2.1, "centre_eV": -3.44, "lower_mark_eV": -8.0, "upper_mark_eV": -0.8}}, "states_at_the_fermi_level_per_eV_per_atom": 0.18, "mean_states_per_eV_per_atom_in_ranges_from_the_fermi_level": {"−1.5 to 0 eV": 0.74, "−0.3 to 0 eV": 0.23, "0 to 0.3 eV": 0.18, "0 to 1.5 eV": 0.44}, "shares_at_the_fermi_level_percent": {"In 5p": 47, "Co 3d": 30, "Ba 5d": 10, "In 5s": 9, "the rest": 4}, "states_at_the_fermi_level_per_eV_per_atom_of_its_element": {"Ba 5d": 0.2, "Co 3d": 0.32, "In 5s": 0.021, "In 5p": 0.11}}, "ground_state": {"method": "r²SCAN", "program": "our DFT code", "energy_above_hull_meV_per_atom": 15, "magnetic_order": "none"}, "notes_on_the_results": {"notes": ["Within 1.5 eV of the Fermi level the density of states, per eV and atom and averaged over about 0.1 eV, is highest (1.17) at −1.35 eV. It stays above half of that from −2.28 to −0.58 eV, which reaches beyond those 1.5 eV. Within 1.5 eV of the Fermi level it is lowest (0.17) at +0.10 eV."]}, "run_times": {"this_property": ["Our DFT code, r²SCAN single point with density of states, 2 runs (12 atoms, 200 k-points, 1,215-point k-mesh for the density of states): 22 to 24 s each on 16 vCPUs (AMD EPYC).", "Of these, the runs added for the analysis of the shells (methods run: r²SCAN) used 5.9 vCPU-minutes.", "Of these, the runs added for the analysis of the Fermi level (methods run: r²SCAN) used 6.4 vCPU-minutes.", "A calculation may also rest on runs that weren't added for it."]}}